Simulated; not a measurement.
{"formula": "BaV6O11", "space_group": "P6_3/mmc", "property": "relaxed structure and ground state", "method": {"name": "BEEF-vdW", "program": "VASP 6.6.1", "in_general": "The crystal is relaxed with density functional theory in VASP, a plane-wave PAW code, using BEEF-vdW, a nonlocal van der Waals functional that was trained on molecules, solids and surfaces, with spin. DFT starts from a learned potential's guess (PET-MAD or PET-OMat) where that lies near the starting structure, and from the starting structure too where the guess goes far. A few collinear magnetic orders are tried wherever a moment survives, and the relaxation keeps the starting symmetry unless such an order lowers it. All this is at 0 K, for perfectly ordered crystals, without zero-point energy, spin–orbit coupling or a Hubbard U. VASP gives the energies, forces and stresses, and our own optimiser moves the atoms and the cell, with the stress corrected for the finite cutoff.", "caveats": ["The ground state's runs didn't search the filling of the open d or f shell, so a state of lower energy, perhaps with a gap, may have been missed."]}, "structure": {"cell": {"a": 5.86, "c": 13.382}, "sites": [["Ba", "2c", "1/3", "2/3", 0.25], ["V", "2d", "1/3", "2/3", 0.75], ["V", "4e", 0, 0, 0.1462], ["V", "6g", 0.5, 0, 0], ["O", "4f", "1/3", "2/3", 0.5861], ["O", "6h", 0.8487, 0.6974, 0.25], ["O", "12k", 0.1702, 0.3404, 0.0792]], "relaxed_in": "BEEF-vdW", "starting_structure": "a calculated one from the Materials Project", "before_relaxation": {"space_group": "P6_3/mmc", "cell": {"a": 5.818, "c": 13.258}, "sites": [["Ba", "2c", "1/3", "2/3", 0.25], ["V", "2d", "1/3", "2/3", 0.75], ["V", "4e", 0, 0, 0.1467], ["V", "6g", 0.5, 0, 0], ["O", "4f", "1/3", "2/3", 0.5859], ["O", "6h", 0.8505, 0.701, 0.25], ["O", "12k", 0.1703, 0.3406, 0.0788]]}}, "values": {"volume_Å3_per_atom": 11.06, "density_g_per_cm3": 5.16, "formation_energy_eV_per_atom": -2.455, "band_gap_eV": 0.0, "magnetic_order": "ferromagnetic", "net_spin_moment_μB_per_formula_unit": 10.0, "largest_atomic_spin_moment_μB": 1.36}, "notes_on_the_results": {"notes": ["Relaxed BaV₆O₁₁: space group P6_3/mmc, 36 atoms in the primitive cell, 11.06 Å³ per atom, 5.16 g/cm³", "Neighbours: Ba has 12 O (6 at 2.82 and 6 at 2.93 Å) [BaO₁₂ anticuboctahedron]. V1 has 5 O (3 at 1.85 and 2 at 2.19 Å) [VO₅ trigonal bipyramid]. V2 and V3 have 6 O at 1.95 to 2.07 Å [VO₆ octahedron, angles 80 to 100°]. O1 has 4 V (3 at 2.05 and 1 at 2.19 Å). O2 has 3 V (1 at 1.85 and 2 at 2.07 Å) and 2 Ba at 2.93 Å. O3 has 3 V (1 at 1.95 and 2 at 1.98 Å) and 1 Ba at 2.82 Å. The shortest V–V distance is 2.78 Å and Ba–V 3.38 Å.", "Formation energy: −2.455 eV per atom, from bcc Ba (space group Im-3m), bcc V (space group Im-3m) and O₂ molecules.", "Magnetism: ferromagnetic, with a net moment of 10.00 μB per formula unit (μ₀M = 0.586 T). The moments within atomic spheres, whose radii are about 0.4 of each atom's shortest bond and so grow with it, are V1 1.28, V2 1.36, V3 1.30, O1 −0.03, O2 −0.03, O3 −0.05 μB.", "This is the lowest state found from 11 collinear starts. On the structure relaxed from parallel spins, rougher runs with fewer k-points give the states these energies in meV per V, by the share of pairs that are opposed: parallel, 0; all of V2–V2 at 2.78 Å, none of V3–V3 at 2.93 Å, half of V1–V2 at 3.66 Å and all of V3–V3 at 6.69 Å, +28; none of V2–V2 at 2.78 Å, 2/3 of V3–V3 at 2.93 Å, none of V1–V2 at 3.66 Å and 2/3 of V3–V3 at 6.69 Å, +31. With each relaxed and with the full k-points, the best other state lies 21 meV per V higher. The list leaves out further states, from +31 up.", "The V ions lie on a symmetry axis with their d level partly filled, and no run started from a Jahn–Teller distortion that alternates from ion to ion. So BEEF-vdW could have missed a gap that needs such a distortion, or an order of the orbitals or charges.", "Band gap (BEEF-vdW): none, so it is a metal. The density of states at the Fermi level, averaged over about 0.1 eV, is 0.62 per eV per atom. Its spin polarisation is 100%, in favour of the majority spin. It is a half-metal: the minority spin has a gap of 3.03 eV, with the Fermi level 2.56 eV above the gap's lower edge."]}, "run_times": {"this_calculation": ["The learned potential PET-OMat, first guess at the structure, which DFT may not use (36 atoms): 14 s on 4 vCPUs (Intel Xeon).", "VASP, BEEF-vdW single point, 15 runs: from 2.8 min (36 atoms, 50 k-points, light settings) to 67 min (72 atoms, 36 k-points, spin-polarised, light settings) on 32 vCPUs, summing to 3.9 h.", "The learned potential PET-OMat, finite-difference Hessian to precondition DFT's relaxation, 2 runs (36 atoms): 10 to 16 s each on 4 vCPUs.", "VASP, BEEF-vdW relaxation, 2 runs (36 atoms, 75 k-points, spin-polarised): 73 min (6 steps) and 82 min (9 steps) on 32 vCPUs (AMD EPYC).", "VASP, BEEF-vdW single point with band energies (36 atoms, 147 k-points, bands at 48 k-points, spin-polarised): 44 min on 32 vCPUs (AMD EPYC).", "Together these used 231 vCPU-hours."]}}